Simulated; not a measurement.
{"formula": "Ba3In9Sn2", "space_group": "Immm", "property": "optical response and colour of a metal", "method": {"name": "r²SCAN", "program": "dft", "known_error": "In our tests on 21 metals, its reflectance near 633 nm missed the measured one by 4 percentage points in the median, but by 19 to 28 in copper, TiN and AuAl₂, and in an earlier test by 38 in VN."}, "notes": ["The spectrum is that of independent particles, without local fields or spin–orbit coupling. The free electrons' damping isn't calculated, but taken as 0.1 eV. The transitions between bands are smeared by 0.1 eV, and their lifetimes, which would smooth peaks and dips, are left out.", "A reflectance is a flat surface's at normal incidence, and the colour is that of its mirror reflection in daylight. They and ε are means over polarisations. The film is free-standing and has that mean ε, and the sunlight is AM1.5G. The sphere is far smaller than the wavelength, and a value for a range is a mean over photon energy.", "The lowest plasmon is taken as the first energy at which ε₁ rises through zero with an ε₂ under 2, or under 5 if that zero is sharp. The strongest peak of energy loss can lie far higher. Over 8 eV ε₁ often grazes zero, so the plasmon can be many eV wide, and another zero could have counted. Its energy hasn't been tested against measurement.", "The remaining notes are on the crystal's structure and ground state.", "r²SCAN puts grey tin, the reference for Sn, about 0.1 eV per atom too far below white tin, the metal (against the real difference in Mehl et al., arXiv:2010.07168). So a metal's formation energy can be about 0.1 eV too high for each Sn atom, as our fit to measured intermetallics also finds, with a wide scatter. That changes its energy above the hull only where elemental Sn is a competing phase."], "structure": {"cell": {"a": 5.033, "b": 11.379, "c": 14.858}, "sites": [["Ba", "2a", 0, 0, 0], ["Ba", "4i", 0, 0, 0.3182], ["In", "2d", 0.5, 0, 0.5], ["In", "8l", 0, 0.2711, 0.147], ["In", "8l", 0, 0.3724, 0.3354], ["Sn", "4h", 0, 0.2173, 0.5]], "relaxed_in": "r²SCAN", "starting_structure": "a calculated one from the Alexandria database"}, "values": {"unscreened_plasma_energy_of_free_electrons_eV": 3.62, "least_unscreened_plasma_energy_over_polarisations_eV": 3.45, "polarisation_of_plasmon_and_onset": "none, as they are those of the mean ε", "lowest_plasmon_eV": 10.75, "interband_onset_eV": null, "reflectance_percent": {"450 nm": 63, "550 nm": 62, "633 nm": 62, "650 nm": 62}, "permittivity_at_633_nm": {"ε1": -6.6, "ε2": 23}, "interband_ε2": {"0.5 eV": 103, "0.75 eV": 60, "1 eV": 37, "1.25 eV": 31, "1.5 eV": 28, "2 eV": 22, "3 eV": 13, "5 eV": 3.8}, "plasmonic_quality_−ε1/ε2_at_633_nm": 0.29, "colour_CIELAB": {"L*": 83, "a*": 0, "b*": -1, "C*": 1}, "sunlight_absorbed_by_an_opaque_piece_percent": 33, "daylight_through_a_10_nm_film_percent": 20, "width_of_hyperbolic_range_eV": 0.0, "absorption_of_a_small_sphere_in_water_um2_per_um3": {"400 to 700 nm": 14, "700 to 1350 nm": 4.4}, "mean_interband_ε2_from_800_to_2500_nm": 47}, "ground_state": {"method": "r²SCAN", "program": "dft", "energy_above_hull_meV_per_atom": 55, "magnetic_order": "none"}, "notes_on_the_results": {"notes": ["The free electrons' plasma energy is 3.62 eV (3.7 along a, 3.5 along b and 3.7 along c). With the transitions between bands, the lowest plasmon lies at 10.75 eV, where the mean ε₁ rises through zero and ε₂, with the free electrons' part, is 0.29.", "The mean ε₂ of the transitions between bands is already over 1 at 0.3 eV, the lowest energy that is looked at, so no onset is given. A clear window, in which it stays under 1 just above the plasmon, is looked for only where the plasmon lies under 5 eV.", "At 633 nm, depending on the polarisation, it reflects 61% along a, 61% along b and 64% along c, a contrast of 2 points by the unrounded values.", "The absorption of a small sphere of it in water has no strong, clear peak between 0.5 and 5 eV, but rises to 127 μm² per μm³ by 5 eV. The sphere's plasmon needs ε₁ near −3.5 and a small ε₂.", "From 1.20 eV to 1.57 eV, ε₁ is negative for one polarisation and positive for another. But to count as hyperbolic it has to be larger in size than ε₂ in both, and no such range is 0.05 eV wide. Within that stretch it comes nearest at 1.40 eV, where ε is −15 + 30i along a, 2.0 + 31i along b and −15 + 30i along c."]}, "run_times": {"this_property": ["r²SCAN single point with independent-particle optics (14 atoms, 135 k-points, 219 bands, k·p interpolation between the k-points): 3.7 min on 4 vCPUs (AMD EPYC)."]}}